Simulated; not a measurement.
{"formula": "Sr3CaHf4O12", "space_group": "Pm", "property": "effective masses", "method": {"name": "r²SCAN without spin–orbit coupling or phonons, as the bare bands' conductivity masses, averaged over each edge's carriers at 300 K", "program": "The DFT code and BoltzTraP2 26.3.1", "known_error": "We have no test on bands as narrow as its holes', whose masses depend strongly on the functional, and whose real carriers often hop as small polarons, while in our tests the electrons' masses of 12 semiconductors were 8% off HSE06's."}, "notes": ["A carrier's mass is the harmonic mean over directions.", "The distance to the next band is the least at one k-point, among the states within 0.1 eV of the edge.", "The remaining notes are on the crystal's structure and ground state.", "The gap in r²SCAN is typically 20 to 30% too narrow, by our tests."], "structure": {"cell": {"a": 5.718, "b": 8.121, "c": 5.782, "beta": 90.16}, "sites": [["Sr", "1a", 0, 0, 0], ["Sr", "1a", 0.4846, 0, 0.507], ["Sr", "1b", 0.4981, 0.5, 0.4436], ["Ca", "1b", 0.9856, 0.5, 0.9306], ["Hf", "2c", 0.4928, 0.2525, 0.9738], ["Hf", "2c", 0.9938, 0.2519, 0.4712], ["O", "1a", 0.5635, 0, 0.9655], ["O", "1a", 0.9202, 0, 0.4485], ["O", "1b", 0.0655, 0.5, 0.5124], ["O", "1b", 0.3994, 0.5, 0.9856], ["O", "2c", 0.2092, 0.2093, 0.757], ["O", "2c", 0.2846, 0.2158, 0.2631], ["O", "2c", 0.7085, 0.2872, 0.6882], ["O", "2c", 0.7877, 0.3009, 0.1794]], "relaxed_in": "r²SCAN", "starting_structure": "a calculated one from the Materials Project"}, "values": {"electron_mass_mₑ": 0.72, "electron_masses_by_direction_mₑ": {"along [10−1]": 0.53, "along b": 0.55, "along [101]": 2.3}, "electron_density_of_states_mass_mₑ": 0.85, "effective_density_of_conduction_states_at_300_K_per_cm3": 2e+19, "conduction_bottom_at": "Γ", "distance_to_the_next_conduction_band_eV": 0.08, "hole_mass_mₑ": 3.8, "hole_masses_by_direction_mₑ": {"along [10−1]": 2.9, "along b": 3.9, "along [101]": 5.5}, "hole_density_of_states_mass_mₑ": 6.8, "effective_density_of_valence_states_at_300_K_per_cm3": 4.4e+20, "valence_top_at": "Γ", "distance_to_the_next_valence_band_eV": 0.0}, "ground_state": {"method": "r²SCAN", "program": "dft", "energy_above_hull_meV_per_atom": 8, "magnetic_order": "none"}, "run_times": {"this_property": ["r²SCAN single point with band energies, 6 runs (20 atoms, 36 k-points): from 23 s (bands at 67 k-points) to 2.4 min (bands at 320 k-points) on 16 vCPUs (AMD EPYC), summing to 5.3 min.", "BoltzTraP2, band interpolation and Boltzmann transport (20 atoms, 13 bands, 644 irreducible k-points): 32 s on 4 vCPUs (Intel Xeon).", "Together these used 87 vCPU-minutes."]}}